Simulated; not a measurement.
{"formula": "Ca2Al2O5", "space_group": "Ima2", "property": "point defect", "of": {"defect": "Mg on Al's site", "site": ["Al", "4a", 0, 0, 0.4936]}, "method": {"name": "r²SCAN supercell at one k-point, searched from several starting structures in PBEsol, corrected for its size, and set against HSE06's band edges", "program": "VASP 6.6.1, with our DFT code for the band edges and the permittivity, and pydefect 0.10.1 for the correction", "known_error": "Twenty-four acceptors' levels were 0.26 eV from measured ones on average, and mostly too deep, and localised holes were up to 0.8 eV too deep; formation energies were 0.5 eV off for Schottky and Frenkel pairs, nearly all in halides, and a like calculation of neutral oxygen vacancies was 0.8 eV off."}, "notes": ["Only the nearest neighbours are listed, so longer bonds may be left out. An element's sites are numbered in the order in which the structure lists them. HSE06 often makes so wide a gap too narrow, by a few tenths of an eV or, in the widest, by over 2 eV, so levels may lie further from one edge or both than is given, and one just inside the true gap may be missed. The edges' error also passes into the formation energies of charged states, and of those with a shallow or localised carrier.", "The remaining notes are on the crystal's structure and ground state.", "The measured crystal that matches it was made under high pressure, and may be only metastable at normal pressure.", "The gap in r²SCAN is typically 20 to 30% too narrow, by our tests."], "caution": "Some of these results are doubtful; see the notes after them.", "structure": {"cell": {"a": 14.374, "b": 5.404, "c": 5.228}, "sites": [["Ca", "8c", 0.1074, 0.0245, 0], ["Al", "4a", 0, 0, 0.4936], ["Al", "4b", 0.25, 0.5744, 0.0427], ["O", "4b", 0.25, 0.6365, 0.3791], ["O", "8c", 0.0104, 0.7477, 0.2447], ["O", "8c", 0.1412, 0.0562, 0.4792]], "relaxed_in": "r²SCAN", "starting_structure": "a measured one from the Crystallography Open Database"}, "values": {"host_band_gap_eV": 5.3, "stable_charges": [0, -1], "further_charges_may_be_stable": true, "transition_levels": [{"charges": "0/-1", "above_valence_band_eV": null, "below_conduction_band_eV": null}], "formation_energy_with_fermi_level_at_valence_band_top_eV": {"0": null, "-1": 2.08}, "formation_energy_with_fermi_level_in_mid_gap_eV": -0.57, "growth_for_these_energies": {"favours_the_defect": "most", "chemical_potentials_from_elements_at_0_K_eV": {"Mg": -4.85, "Al": -6.8}, "in_equilibrium_with": ["O₂ gas at 1000 K and 1 bar", "solid CaO from the Materials Project", "solid MgO from the Materials Project"]}, "unpaired_electrons": {"0": 1, "-1": 0}}, "ground_state": {"method": "r²SCAN", "program": "our DFT code", "energy_above_hull_meV_per_atom": 0, "magnetic_order": "none"}, "notes_on_the_results": {"notes": ["Charges from +1 to −1 were calculated, in a supercell of 90 atoms whose images lie 11.0 Å apart. There, at one mean-value k-point, away from Γ, VASP relaxed 37 defect structures with PBEsol, and then, with r²SCAN, the best at each charge that the defect held. A relaxation stops, often at its first step in the second functional, once it is predicted to gain under 4 meV more in the first or 8 meV in the second, and that gain is counted. One that runs out of steps may have up to 50 meV left. The size correction (after Kumagai and Oba) uses a static permittivity of 9.8 to 14.3 by axis. Each of two sites of Al had its own search through the charges. The numbers here are for the site Al1, on which the defect costs least in r²SCAN, to within 0.05 eV, at a charge of 0.", "Aligned by the mean electrostatic potential, HSE06's valence-band top lies 0.80 eV below r²SCAN's, and its conduction-band bottom 0.18 eV above r²SCAN's, whose gap is 4.33 eV with the supercell's settings. Unless it is said below, a deep level stays put while those edges move, so its depth changes by that edge's shift.", "With r²SCAN, VASP also ran the states that are stable or nearly so in a larger supercell, of 216 atoms whose images lie 14.4 Å apart, but at a charge of 0, a carrier that was held in the first cell didn't stay localised there. So they all keep the first cell's energies, of which that state's is less sure than usual.", "It isn't known whether the defect can turn positive.", "At a charge of −1, it has 6 O at 1.98 to 2.19 Å, where Al had 6 O at 1.88 to 2.05 Å. At a charge of 0 the defect has the localised hole. It is shared by two O, which close from 2.59 to 2.35 Å and hold 45% and 35% of its orbital.", "The following capture's numbers are only for information, and aren't settled, since the energy of one of its two charges isn't. At a charge of 0 the defect can capture an electron from the conduction-band bottom, which frees 4.28 eV. The atoms then move, by 2.0 amu^½ Å in mass-weighted distance, and give 1.25 eV to phonons, so the emission peaks at 3.02 eV. Of that relaxation, 0.43 eV is the correction for the cell's size, mostly for the ions' polarisation beyond it. The motion and its forces are only those within the cell. By the forces that set off that motion, the phonons' mean energy is 67 meV, and so the Huang–Rhys factor is 19. That makes the band 0.68 eV wide at half its height in the cold, and 0.74 eV at 300 K. The two states' parabolas cross 1.8 eV up, which is the classical barrier to capture without light. Any error in HSE06's gap passes into these energies.", "The levels on the other site are only for information, and are from r²SCAN's energies, counted from HSE06's valence-band top. On Al2 it costs 0.31 eV more in mid-gap, and has (0/−1) at 0.79 eV.", "At a charge of 0 the hole was trapped only in the first supercell, so it may be shallow, and that charge's energy and levels aren't settled.", "These numbers aren't settled, and are only for information. With the Fermi level at the valence-band top, the formation energy came out at 1.05 eV at a charge of 0. A localised carrier's energy is from an orbital of the distorted cell without it, and moves with its band edge from r²SCAN to HSE06. Counted from the valence-band top, the runs put the level (0/−1) at 1.02 eV.", "O₂ is taken as no richer than at 1000 K and 1 bar, and all else is at 0 K. With the Fermi level less than 3.22 eV below the conduction-band bottom its energy is below zero, so it would form until it had pushed the Fermi level back."]}, "run_times": {"this_property": ["Our DFT code, r²SCAN single point (18 atoms, 72 k-points): 12 s on 4 vCPUs (AMD EPYC).", "Our DFT code, HSE06 single point with band energies (18 atoms, 32 k-points, bands at 2 k-points): 44 s on 16 vCPUs (AMD EPYC).", "Our DFT code, r²SCAN single point with band energies (18 atoms, 128 k-points, bands at 4 k-points): 16 s on 4 vCPUs (AMD EPYC).", "Our DFT code, r²SCAN DFPT Γ-point phonons, permittivity and Born charges with their ground state (18 atoms, 72 k-points, further k-points of its own for the field's response): 36 s on 16 vCPUs (AMD EPYC).", "pydefect, finite-size charge corrections, 51 runs: 2 to 4 s each on 4 vCPUs (AMD EPYC), summing to 2.3 min.", "Its runs, timed or not, include those on the perfect crystal, and any on an element, but not those behind its hull of competing phases."]}}